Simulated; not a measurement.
{"formula": "YSc4Zr", "space_group": "Amm2", "property": "magnetic moments under pressure", "method": {"name": "r²SCAN, from cells of slightly less and more volume with the shape and atoms relaxed, at 0 K", "program": "dft", "known_error": "In our tests of r²SCAN on three strongly magnetic metals, the net moment's fall with pressure was within 12% of the measured one in two of them, but three times too small in YFe₂, and in 29 crystals whose d ln m/d ln V was 1 or more, another meta-GGA found no magnetic order in half, and typically differed by a factor of two in the rest."}, "notes": ["The remaining notes are on the crystal's structure and ground state.", "r²SCAN can give a metal moments that are too large, or that the real one lacks, and can choose the wrong order."], "structure": {"cell": {"a": 5.285, "b": 3.342, "c": 17.525}, "sites": [["Y", "2a", 0, 0, 0], ["Sc", "2a", 0, 0, 0.3293], ["Sc", "2a", 0, 0, 0.6727], ["Sc", "2b", 0.5, 0, 0.1161], ["Sc", "2b", 0.5, 0, 0.4371], ["Zr", "2b", 0.5, 0, 0.7783]], "relaxed_in": "r²SCAN", "starting_structure": "a calculated one from the Alexandria database"}, "values": {"log_moment_slope_with_log_volume": 0.7, "hydrostatic_bulk_modulus_GPa": 57.3}, "ground_state": {"method": "r²SCAN", "program": "dft", "energy_above_hull_meV_per_atom": 46, "magnetic_order": "antiferromagnetic"}, "notes_on_the_results": {"notes": ["With 2% less and more volume (steps of 0.02 in ln V), and the shape and atoms relaxed, in the same magnetic order, the pressure changes by +1.18 and −1.11 GPa, which is a bulk modulus of 57.3 GPa. Each 1% of volume changes a by 0.35%, b by 0.32% and c by 0.33%.", "The integral of the spin density's size, which is 0.26 μB per atom, changes by −1.44% when squeezed and by +1.36% when stretched, so d ln m/d ln V is 0.70."]}, "run_times": {"this_property": ["r²SCAN relaxation in a fixed cell, 6 runs (12 atoms, 320 k-points, spin-polarised): from 74 s (1 step) to 2.9 min (4 steps) on 16 vCPUs (AMD EPYC), summing to 11 min."]}}